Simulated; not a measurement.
{"formula": "Mg2Al3B10", "space_group": "P6/mmm", "property": "plasma frequency and Fermi velocity", "method": {"name": "r²SCAN", "program": "The DFT code and BoltzTraP2 26.3.1", "known_error": "In our tests on 28 metals, its plasma frequencies missed the measured ones by 13% in the median and were mostly too high, most of all in the magnets Fe and FeSn, at 1.7 and 2.6 times the measured."}, "notes": ["BoltzTraP2 interpolated the bands from 880 irreducible k-points. The sums over the Fermi surface are at 300 K, without spin–orbit coupling. The plasma frequency is Drude's, unscreened. All electrons are taken to have one mean free path λ, which isn't calculated. Correlations that make electrons heavier are left out."], "values": {"plasma_frequency_eV": 6.14, "rms_fermi_velocity_1e5_m_per_s": 12.2, "resistivity_times_mean_free_path_1e-16_ohm_m2": 16.8, "lowest_plasma_frequency_eV": 4.59, "highest_plasma_frequency_eV": 6.78, "resistivity_times_mean_free_path_along_best_axis_1e-16_ohm_m2": 14.3, "resistivity_times_mean_free_path_along_worst_axis_1e-16_ohm_m2": 26.0}, "structure": {"cell": {"a": 3.022, "c": 16.676}, "sites": [["Mg", "2e", 0, 0, 0.2006], ["Al", "1a", 0, 0, 0], ["Al", "2e", 0, 0, 0.4001], ["B", "2d", "1/3", "2/3", 0.5], ["B", "4h", "1/3", "2/3", 0.0942], ["B", "4h", "1/3", "2/3", 0.3084]], "relaxed_in": "r²SCAN", "starting_structure": "a calculated one, made by putting other elements into a structure from the Materials Project or the Crystallography Open Database and relaxing it with the learned potential PET-OMat"}, "ground_state": {"method": "r²SCAN", "program": "dft", "energy_above_hull_meV_per_atom": 0, "magnetic_order": "none"}, "notes_on_the_results": {"notes": ["The plasma frequency is 6.78 eV in the ab plane and 4.59 along c, with a root mean square of 6.14. On their own k-mesh, these sums have 0.085 states per eV and atom at the Fermi level.", "The resistivity times λ is 14.3 × 10⁻¹⁶ Ω m² in the ab plane and 26.0 along c, with a harmonic mean of 16.8."]}, "run_times": {"this_property": ["r²SCAN single point with band energies (15 atoms, 507 k-points, bands at 54 k-points): 12 s on 4 vCPUs (AMD EPYC).", "r²SCAN single point with band energies, 6 runs (15 atoms, 507 k-points): from 7 s (bands at 156 k-points) to 22 s (bands at 320 k-points) on 16 vCPUs (AMD EPYC), summing to 75 s.", "BoltzTraP2, band interpolation and Boltzmann transport, 4 runs (15 atoms): from 13 s (8 bands, 54 irreducible k-points) to 24 s (11 bands, 880 irreducible k-points) on 4 vCPUs (Intel Xeon), summing to 71 s.", "Together these used 26 vCPU-minutes."]}}